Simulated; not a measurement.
{"formula": "WN", "space_group": "P-6m2", "property": "relaxed structure and formation energy", "method": {"name": "r²SCAN", "program": "our DFT code", "known_error": "On compounds other than oxides and halides in our tests, it missed measured formation enthalpies by 0.06 eV per atom and volumes by 1.6% on average."}, "notes": ["A learned potential took the relaxation's first steps, and DFT finished it. No distortion of lower symmetry was looked for, except any that an order of spins or orbitals brings, so the crystal may be unstable against one.", "The values with spin–orbit coupling rest on a further run, with no atom moved. All the others leave it out. In our tests on six compounds, our DFT code and VASP differed by 0.01 eV per atom on average in the coupling's effect on the formation energy.", "The hull is built from a list of measured and predicted phases of these elements, in the same method. Most of those were relaxed by a learned potential and then loosely by DFT, which in a few left the potential's cell as it was.", "In our tests the cohesive energies of 22 transition metals missed by 0.4 eV per atom on average, and a compound carries its elements' errors in proportion.", "The states at the Fermi level are averaged over about 0.1 eV.", "The formation energy is relative to bcc W and N₂ molecules.", "A real form can lie above another if it is made at high pressure or temperature. DFT can also misrank two forms, as r²SCAN puts rutile above anatase, and hcp Co above bcc."], "caution": "Some of these results are doubtful; see the notes after them.", "values": {"formation_energy_eV_per_atom": -0.155, "energy_above_hull_meV_per_atom": 326, "cohesive_energy_eV_per_atom": 6.53, "band_gap_eV": 0.0, "states_at_fermi_level_per_eV_per_atom": 0.49, "unenhanced_sommerfeld_coefficient_mJ_per_K2_per_mol_of_atoms": 1.16, "density_g_per_cm3": 16.13, "volume_Å3_per_atom": 10.18, "magnetic_order": "none", "formation_energy_with_spin_orbit_eV_per_atom": -0.13, "band_gap_with_spin_orbit_eV": 0.0, "states_at_fermi_level_with_spin_orbit_per_eV_per_atom": 0.51, "dimensions_of_bonding": 3, "is_polar": false, "nearest_neighbours_Å": {"W–N": 2.19}, "neighbours": {"W": "6 N at 2.19 Å and 8 W (6 at 2.85 and 2 at 2.89 Å) [WN₆ trigonal prism]", "N": "6 W at 2.19 Å"}, "lowest_mixture_of_other_formulas": [{"formula": "W2N3", "space_group": "Cm", "share_of_atoms": 0.833, "formation_energy_eV_per_atom": -0.562, "structure_is_from": "the Materials Project"}, {"formula": "W", "share_of_atoms": 0.167}], "energy_above_that_mixture_meV_per_atom": 313}, "measured": ["The measured bulk modulus is 342 GPa, by hydrostatic compression (Kawamura et al., Journal of the American Ceramic Society, 2017).", "Measured: density 15940 kg/m³, or 15.94 g/cm³ (hexagonal).", "Measured: density 15940 kg/m³ (hexagonal).", "Measured: formation enthalpy -24.5 kJ/mol, or -0.127 eV/atom (δ, WC-type, 298 K).", "Measured: formation enthalpy -24.5 kJ/mol (δ, WC-type, 298 K).", "Measured: volume 10.23 Å³/atom (diffraction)."], "structure": {"cell": {"a": 2.852, "c": 2.891}, "sites": [["W", "1a", 0, 0, 0], ["N", "1d", "1/3", "2/3", 0.5]], "relaxed_in": "r²SCAN", "before_relaxation": {"source": "a calculated one from the Materials Project", "space_group": "P-6m2", "cell": {"a": 2.876, "c": 2.908}, "sites": [["W", "1a", 0, 0, 0], ["N", "1d", "1/3", "2/3", 0.5]]}}, "notes_on_the_results": {"notes": ["The crystal lies 326 meV per atom above another structure of this formula, one from OQMD in space group Pm-3m. That structure has a formation energy of −0.481 eV per atom and 11.5 Å³ per atom, and is listed with 6 atoms in its primitive cell. On its own mesh of k-points, that structure's gap is zero in r²SCAN.", "The relaxed crystal is itself among the listed phases, one from the Materials Project, and the Materials Project or the COD lists a sample in its space group.", "No lower state came from starting with parallel spins."]}, "run_times": {"relaxation_and_ground_state": ["Our DFT code, r²SCAN single point, 4 runs (2 atoms): from 2 s (15×15×15 k-mesh, light settings) to 13 s (15×15×15 k-mesh, spin-polarised, light settings) on 4 vCPUs (AMD EPYC), summing to 23 s.", "Our DFT code, r²SCAN relaxation, 2 runs (2 atoms, 5 steps): 20 s (5,508 k-points) and 23 s (23×23×23 k-mesh) on 4 vCPUs (AMD EPYC).", "Our DFT code, r²SCAN single point with band energies (2 atoms, 14×14×14 k-mesh, bands at 696 k-points): 5 s on 4 vCPUs (AMD EPYC).", "Our DFT code, r²SCAN single point with density of states (2 atoms, 20×20×20 k-mesh): 6 s on 4 vCPUs (AMD EPYC).", "Our DFT code, r²SCAN+SOC single point with density of states (2 atoms, 20×20×20 k-mesh): 13 s on 16 vCPUs (Intel Xeon).", "Together these used 8.6 vCPU-minutes."]}}